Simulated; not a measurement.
{"formula": "GdYScSbO7", "space_group": "Imma", "property": "phonon spectrum", "method": {"name": "harmonic phonons by finite displacements in r²SCAN", "program": "The DFT code for the forces and phonopy 4.13 for the interpolation, with our own scripts for the force constants and sums", "known_error": "In our tests of r²SCAN on magnetic insulators, mostly with a U, the highest optical frequency at Γ, without any longitudinal shift, was typically 1% from the measured one and at worst 35% (17 crystals), and the entropy, which lacks the spins' part, up to 22% too low (4)."}, "notes": ["The force constants are from frozen waves at 5 distinct wavevectors, on a superlattice that is at least 14 Å across.", "The LO–TO splitting is from Born charges and ε∞ found by perturbation theory with PBEsol, on the crystal as relaxed in PBEsol, so the longitudinal modes and the highest frequency are less sure than the rest.", "The sums over the modes are given whether or not the crystal survives to each temperature, and leave out anharmonicity, thermal expansion and the spins' part.", "An instability between the calculated wavevectors could be missed, as could a weak one to a uniform strain.", "The Debye temperature is that of a Debye spectrum with the same mean frequency, and can lie far from the usual one, which rests on the sound waves.", "The dispersion's lines are in the reciprocal axes of the conventional cell, and run from Γ up to the wave that doubles the primitive cell. A point with * is interpolated, which is least sure for the lowest branches, and can make a real mode imaginary. At ζ = 0 the longitudinal modes have their shift for that direction.", "Wavevectors q are in the reciprocal axes of the conventional cell.", "The values leave out spin–orbit coupling.", "The remaining notes are on the crystal's structure and ground state.", "The gap in r²SCAN is typically 20 to 30% too narrow, by our tests.", "r²SCAN can choose the wrong magnetic order, or give one to a crystal that really has none."], "structure": {"cell": {"a": 7.308, "b": 7.404, "c": 10.357}, "sites": [["Gd", "4a", 0, 0, 0], ["Y", "4c", 0.25, 0.25, 0.25], ["Sc", "4d", 0.25, 0.25, 0.75], ["Sb", "4b", 0, 0, 0.5], ["O", "4e", 0, 0.25, 0.1322], ["O", "4e", 0, 0.25, 0.4292], ["O", "4e", 0, 0.25, 0.8478], ["O", "16j", 0.1991, 0.0292, 0.6259]], "relaxed_in": "r²SCAN", "starting_structure": "a calculated one from the Materials Project"}, "values": {"has_imaginary_modes": false, "highest_frequency_cm-1": 814, "optical_frequencies_at_gamma_cm-1": [56, 62, 65, 97, 110, 114, 115, 118, 144, 147, 165, 165, 174, 188, 189, 196, 217, 231, 233, 244, 246, 251, 255, 267, 290, 294, 294, 303, 316, 323, 324, 338, 342, 347, 347, 352, 375, 393, 399, 410, 413, 422, 429, 429, 433, 444, 466, 492, 495, 508, 517, 538, 571, 587, 616, 625, 644, 661, 696, 720, 755, 765, 804], "frequencies_at_zone_boundary_cm-1": {"q = (0, 1/2, 1/2)": [59, 71, 78, 79, 79, 110, 121, 125, 128, 143, 151, 152, 156, 158, 159, 170, 175, 177, 203, 211, 224, 226, 227, 242, 245, 249, 270, 290, 297, 310, 324, 324, 326, 327, 340, 350, 352, 371, 380, 380, 388, 392, 393, 406, 418, 426, 436, 438, 453, 463, 481, 524, 533, 534, 561, 569, 603, 607, 631, 672, 687, 693, 712, 737, 801, 809], "q = (0, 0, 1)": [59, 65, 81, 88, 101, 108, 111, 119, 134, 135, 145, 151, 151, 166, 175, 179, 182, 185, 203, 207, 209, 226, 244, 248, 250, 263, 271, 275, 290, 290, 316, 321, 331, 345, 347, 351, 363, 364, 365, 381, 387, 389, 390, 395, 397, 428, 439, 445, 448, 456, 474, 505, 554, 555, 566, 572, 588, 608, 629, 649, 668, 734, 741, 753, 763, 814], "q = (1/2, 0, 1/2)": [62, 69, 76, 90, 97, 97, 103, 122, 128, 133, 141, 141, 162, 162, 166, 168, 175, 193, 203, 223, 231, 233, 239, 244, 252, 253, 280, 285, 287, 303, 312, 315, 326, 334, 336, 337, 348, 354, 377, 384, 394, 398, 403, 407, 409, 422, 432, 436, 445, 448, 515, 523, 544, 548, 555, 568, 600, 619, 639, 645, 676, 690, 750, 764, 764, 808], "q = (1/2, 1/2, 0)": [71, 71, 83, 83, 102, 102, 108, 108, 135, 135, 151, 151, 160, 160, 178, 178, 186, 186, 204, 204, 226, 226, 237, 237, 260, 260, 282, 282, 285, 285, 316, 316, 336, 336, 345, 345, 351, 351, 376, 376, 388, 388, 402, 402, 419, 419, 429, 429, 446, 446, 527, 527, 531, 531, 574, 574, 594, 594, 659, 659, 687, 687, 731, 731, 802, 802]}, "dispersion_cm-1": {"(ζ, 0, 0)": {"ζ = 0": [0, 0, 0, 56, 62, 65, 97, 114, 115, 118, 129, 144, 147, 165, 173, 174, 189, 193, 196, 217, 231, 233, 246, 251, 255, 267, 271, 290, 294, 295, 303, 323, 324, 326, 338, 342, 347, 347, 352, 375, 399, 410, 413, 422, 429, 429, 433, 442, 466, 476, 495, 508, 517, 538, 571, 571, 587, 616, 625, 644, 696, 717, 720, 755, 765, 804], "ζ = 1/2*": [64, 76, 80, 80, 82, 98, 122, 123, 125, 134, 141, 141, 148, 157, 161, 173, 181, 196, 202, 224, 232, 234, 240, 244, 254, 255, 275, 291, 292, 298, 307, 320, 324, 331, 331, 340, 341, 360, 373, 386, 391, 399, 399, 410, 412, 423, 427, 438, 447, 449, 514, 515, 544, 553, 565, 572, 597, 607, 622, 637, 689, 720, 734, 761, 763, 808], "ζ = 1": [59, 65, 81, 88, 101, 108, 111, 119, 134, 135, 145, 151, 151, 166, 175, 179, 182, 185, 203, 207, 209, 226, 244, 248, 250, 263, 271, 275, 290, 290, 316, 321, 331, 345, 347, 351, 363, 364, 365, 381, 387, 389, 390, 395, 397, 428, 439, 445, 448, 456, 474, 505, 554, 555, 566, 572, 588, 608, 629, 649, 668, 734, 741, 753, 763, 814]}, "(0, ζ, 0)": {"ζ = 0": [0, 0, 0, 56, 63, 65, 97, 110, 115, 118, 122, 144, 155, 165, 165, 175, 188, 189, 196, 217, 231, 244, 246, 251, 254, 255, 267, 290, 294, 295, 308, 316, 323, 338, 342, 343, 347, 352, 375, 381, 393, 399, 413, 422, 429, 429, 433, 444, 466, 492, 495, 508, 517, 538, 549, 571, 587, 616, 625, 661, 685, 696, 720, 755, 781, 804], "ζ = 1/2*": [63, 72, 75, 78, 96, 99, 122, 129, 138, 140, 143, 148, 149, 157, 163, 172, 175, 188, 195, 204, 215, 231, 233, 235, 248, 263, 270, 286, 293, 309, 317, 324, 326, 338, 339, 340, 360, 372, 376, 379, 388, 392, 400, 404, 411, 428, 434, 443, 444, 470, 481, 523, 530, 540, 563, 574, 586, 599, 663, 665, 672, 692, 712, 739, 800, 809], "ζ = 1": [59, 65, 81, 88, 101, 108, 111, 119, 134, 135, 145, 151, 151, 166, 175, 179, 182, 185, 203, 207, 209, 226, 244, 248, 250, 263, 271, 275, 290, 290, 316, 321, 331, 345, 347, 351, 363, 364, 365, 381, 387, 389, 390, 395, 397, 428, 439, 445, 448, 456, 474, 505, 554, 555, 566, 572, 588, 608, 629, 649, 668, 734, 741, 753, 763, 814]}, "(0, 0, ζ)": {"ζ = 0": [0, 0, 0, 56, 62, 65, 102, 110, 114, 115, 125, 147, 157, 165, 165, 174, 188, 189, 196, 217, 231, 233, 244, 251, 255, 266, 277, 294, 295, 303, 303, 316, 323, 324, 342, 343, 347, 347, 352, 393, 399, 410, 412, 422, 428, 429, 429, 444, 459, 492, 495, 508, 517, 521, 538, 571, 587, 616, 644, 661, 696, 706, 720, 755, 765, 804], "ζ = 1/2*": [51, 55, 64, 73, 73, 102, 111, 117, 123, 127, 143, 148, 150, 161, 166, 169, 170, 186, 198, 210, 226, 227, 249, 250, 259, 271, 271, 279, 280, 294, 320, 324, 331, 331, 331, 347, 354, 358, 363, 389, 390, 401, 402, 413, 416, 418, 430, 450, 455, 467, 480, 509, 537, 542, 558, 567, 605, 611, 624, 648, 686, 717, 741, 752, 764, 810], "ζ = 1": [59, 65, 81, 88, 101, 108, 111, 119, 134, 135, 145, 151, 151, 166, 175, 179, 182, 185, 203, 207, 209, 226, 244, 248, 250, 263, 271, 275, 290, 290, 316, 321, 331, 345, 347, 351, 363, 364, 365, 381, 387, 389, 390, 395, 397, 428, 439, 445, 448, 456, 474, 505, 554, 555, 566, 572, 588, 608, 629, 649, 668, 734, 741, 753, 763, 814]}}, "density_of_states": {"bin_width_cm-1": 50, "percent_of_modes": [0, 8, 10, 10, 9, 8, 10, 9, 10, 2, 5, 5, 4, 4, 3, 2, 2]}, "mean_frequency_cm-1": 350, "mean_frequency_by_element_cm-1": {"Gd": 119, "Y": 164, "Sc": 288, "Sb": 251, "O": 433}, "debye_temperature_of_the_mean_frequency_K": 672, "widest_gap_cm-1": 10, "branch_groups": [{"branches": 56, "range_cm-1": [0, 576], "kinetic_energy_percent": {"O": 58, "Gd": 11, "Y": 11, "Sc": 11, "Sb": 10}}, {"branches": 10, "range_cm-1": [586, 814], "kinetic_energy_percent": {"O": 96}}], "zero_point_energy_meV_per_atom": 65.1, "vibrational_free_energy_meV_per_atom": {"50 K": 65, "100 K": 63, "200 K": 54, "298 K": 37, "600 K": -50, "1000 K": -222}, "vibrational_entropy_J_per_K_mol_atoms": {"50 K": 1.3, "100 K": 4.9, "200 K": 12.9, "298 K": 19.9, "600 K": 34.9, "1000 K": 47.1}, "isochoric_heat_capacity_J_per_K_mol_atoms": {"50 K": 2.9, "100 K": 7.9, "200 K": 15.4, "298 K": 19.3, "600 K": 23.2, "1000 K": 24.3}, "isochoric_specific_heat_at_298_K_J_per_g_K": 0.404, "mean_on_site_force_constant_N_per_m": {"Gd": 178, "Y": 192, "Sc": 250, "Sb": 623, "O": 207}, "rms_displacement_along_one_axis_at_298_K_Å": {"Gd": 0.076, "Y": 0.081, "Sc": 0.062, "Sb": 0.05, "O": 0.077}, "rms_displacement_along_one_axis_at_0_K_Å": {"Gd": 0.033, "Y": 0.039, "Sc": 0.039, "Sb": 0.027, "O": 0.055}, "rms_displacement_by_axis_at_298_K_Å": {"Gd": {"a": 0.084, "b": 0.067, "c": 0.075}, "Y": {"a": 0.072, "b": 0.083, "c": 0.085}, "Sc": {"a": 0.063, "b": 0.061, "c": 0.061}, "Sb": {"a": 0.05, "b": 0.049, "c": 0.051}, "O": {"a": 0.08, "b": 0.076, "c": 0.076}}}, "ground_state": {"method": "r²SCAN", "program": "dft", "energy_above_hull_meV_per_atom": 0, "magnetic_order": "antiferromagnetic"}, "notes_on_the_results": {"notes": ["The optical frequencies at Γ are without the shift of the longitudinal modes, which takes none above the highest.", "The zone's boundary is listed only where a wave doubles the cell. The softest mode there has 66% of its kinetic energy on Y and 32% on Gd. Y moves furthest.", "The forces are those of its calculated antiferromagnetic order at 0 K."]}, "run_times": {"this_property": ["r²SCAN single point, 94 runs (spin-polarised): from 25 s (22 atoms, 4×4×4 k-mesh) to 2.2 min (44 atoms, 32 k-points) on 16 vCPUs, summing to 2.0 h.", "PBEsol single point (22 atoms, 45 k-points, spin-polarised): 23 s on 4 vCPUs (Intel Xeon).", "PBEsol single point (22 atoms, 5×5×5 k-mesh, spin-polarised): 14 s on 16 vCPUs (Intel Xeon).", "PBEsol relaxation (22 atoms, 45 k-points, spin-polarised, 6 steps): 26 s on 16 vCPUs (Intel Xeon).", "PBEsol single point with band energies, 2 runs (22 atoms, 5×5×5 k-mesh, spin-polarised): 20 s (bands at 10 k-points) and 25 s (bands at 78 k-points) on 16 vCPUs (Intel Xeon).", "PBEsol DFPT permittivity and Born charges with their ground state (22 atoms, 45 k-points, further k-points of its own for the field's response, spin-polarised): 2.7 min on 16 vCPUs (Intel Xeon).", "phonopy, phonon spectrum and thermal properties from given force constants (22 atoms): 7 s on 4 vCPUs (AMD EPYC).", "phonopy, phonon density of states from given force constants (22 atoms): 4 s on 4 vCPUs (AMD EPYC).", "phonopy, phonon dispersion from given force constants (22 atoms): 2 s on 4 vCPUs (AMD EPYC).", "Together these used 32 vCPU-hours."]}}